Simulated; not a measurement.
{"fragment": "Cl", "formula": "Cl", "covered_by": "C6H6*, 6 in the cell, or 3.0 a nm²", "abbreviations": {"C6H6": "benzene, C6H6"}, "face": "Mo₃Si(110)", "about": "Part of a network of reactions for the thermal atomic layer deposition of Mo3Si on itself. The slab was cut from the crystal at rev-vdW-DF2's lattice (a = 4.891 Å), and is 6.7 Å thick, with its lowest 44% of atoms held and Si outermost. In rev-vdW-DF2 it had the lowest surface energy of 15 endings of 5 low-index faces that aren't polar, each in its smallest cell, at chemical potentials midway between those of the film's equilibria with its two neighbouring solids. In rev-vdW-DF2's tests of this slab with Cl, CO and an adatom, a finer k-mesh than the energies' moved an energy of adsorption by up to 0.008 eV (0.5%), a wider cell (where the site was the same) by 0.005 eV (0.3%), and more held layers by 0.05 eV (3.1%), where the percentages are of those energies' mean size.", "method": "Plane-wave PAW DFT in our DFT code. rev-vdW-DF2 made the structures and vibrations, from starts that learned potentials proposed, and r²SCAN+rVV10, optB88-vdW and RPBE are single points on those structures. optB88-vdW is close kin to rev-vdW-DF2, so their agreement shows little. RPBE has no dispersion, so it binds large fragments too weakly, to the slab and to each other. A star marks what is adsorbed. Energies are electronic, with no zero-point energy unless they say so. PET-MAD ran with D3 dispersion. The slab is Mo72Si36, with its lowest 48 atoms held, in a cell of 2.03 nm² by 27.5 Å, with a dipole correction. Its k-mesh is 2×2 shifted for structures and 2×2 shifted for energies, which are extrapolated from a Gaussian smearing of 0.2 eV. Each energy had a search for lower electronic states. rev-vdW-DF2's also tested for a magnet, and the other methods have spin only where it found one. In a bond or a structure the slab's atoms are marked (s) and the layer's (l), and z is from the slab's highest atom under the layer alone. Atoms count as bonded within 1.22 times the sum of their covalent radii plus 0.1 Å, and hollows of different stacking aren't told apart. Wavenumbers are with the slab held still, so by the reduced mass the stretch of a bond to one of its atoms is too low, by up to about half where that atom is much the lighter. The layer is held still too, so the stretch of a heavy atom's bond to one of its light atoms can be several times too low. The layer's copies are spectators, and whatever the equation names is added to them. Every structure has that same count, which stay whole on the slab but are arranged anew, and its energy is taken against the layer alone, as its own search arranged it, which needn't be the lowest way. What is added can squeeze the spectators into the rest of a small cell, which can cost more than on a wide face at this coverage. Only a metal atom that is added, bare or in a complex, may bond to spectators, and not if one of its ligands is their like. Any other bond to one counts as another species, and so as another step. Whether such a layer would form, or last at a process's temperature, isn't tested here.", "the_layer_alone_in_rev-vdW-DF2": {"copies_by_their_bonds": {"no bond to the slab": 6}}, "known_errors": ["Against 9 binding energies of H, O and small molecules on Ru, Rh and Ir, derived from measurements, the mean absolute error was 0.33 eV (29% of the mean size) in rev-vdW-DF2, 0.49 (43%) in r²SCAN+rVV10, 0.33 (29%) in optB88-vdW and 0.29 (25%) in RPBE. In rev-vdW-DF2, all of them were too strong. RPBE's error is mostly that of NH₃ and two alkanes, which it binds too weakly or not at all. In rev-vdW-DF2, 7 differences between them of over 0.2 eV (0.61 on average) were 25% off, and 100% had the right sign. So rev-vdW-DF2 missed our pass mark (0.2 eV and 25%, with differences under 50% off and 85% right in sign). Trends between faces are barely tested. No measured case had a halogen, a precursor or a large ligand, or was on Mo or a compound.", "That check is of clean faces. Among spectators only two values were checked, water's binding among O on Ru and CO's barrier to burning among O on Rh (with 0.44 of a layer, against the measured 0.5), and the mean absolute error was 0.18 eV (20% of the mean size) in rev-vdW-DF2, 0.33 (37%) in r²SCAN+rVV10, 0.18 (21%) in optB88-vdW and 0.27 (30%) in RPBE. These are too few for a pass.", "A lower arrangement may exist. A fragment that is no step's reactant has seldom had such a start.", "Of 161 random states and tops on covered faces, a search twice as long from another seed found one lower by over 0.1 eV for 29 (18%), by 1.12 eV at most, and only a higher one for 25. It found one for 1 of the 2 that had none.", "In 14 random cases with no spin in the narrower cells, VASP's r²SCAN+rVV10 gave the saddles' heights over their two ends within 0.008 eV of this program's on average (1.0% of their mean size), and 0.04 eV at worst."], "search": "The learned potential PET-MAD relaxed 56 starts, and then 48 changes to the lowest. Some were set aside, as a spectator rose out of contact with the slab (9 starts). Another learned potential relaxed the lowest again. DFT relaxed 4 of the proposed structures.", "reaction": "Cl(g) → Cl*", "its_energy_eV": {"covered": {"rev-vdW-DF2": -3.51, "r²SCAN+rVV10": -3.5, "optB88-vdW": -3.51, "RPBE": -2.71, "range": "0.80 eV, 24% of their mean size (0.01 eV without RPBE)", "signs": "agree"}, "clean": {"rev-vdW-DF2": -3.34, "r²SCAN+rVV10": -3.35, "optB88-vdW": -3.31, "RPBE": -2.87}}, "rise_from_the_clean_face_eV": {"rev-vdW-DF2": -0.16, "r²SCAN+rVV10": -0.15, "optB88-vdW": -0.2, "RPBE": 0.17, "range": "0.37 eV, 218% of their mean size (0.05 eV without RPBE)", "signs": "differ, but only by RPBE's"}, "in_rev-vdW-DF2": {"bonded": "Cl to 1 Mo", "bonded_on_the_clean_face": "Cl to 1 Mo and 1 Si", "bonds_to_the_slab_Å": {"Cl1–Mo(s)": [2.47]}, "bader_charge_e": -0.61, "work_function_eV": {"the_layer_alone": 4.12, "with_it": 4.24}, "wavenumbers_cm-1": "81 103 232", "to_the_nearest_spectators_Å": ["Cl1–H(l) 2.84", "Cl1–H(l) 2.88", "Cl1–H(l) 3.50"], "structure_Å": "Cl1 0.00 0.00 2.06; Mo(s) 0.14 0.14 -0.40; H(l) 2.59 0.61 3.06; H(l) -2.80 0.09 2.71; H(l) -0.05 -2.91 4.00"}, "notes": ["Some of the clean face's values are from a cell of another width."], "run_times": ["a search for a fragment's layers with the learned potential PET-MAD (204 atoms): 6,727 s on 16 vCPUs (AMD EPYC).", "anneals by molecular dynamics, and relaxations with a learned potential, and not DFT (180 atoms): 157 s on one shared H100.", "relaxations with a learned potential, and not DFT, 2 runs (180 to 181 atoms): 4 s each on one shared H100.", "rev-vdW-DF2 relaxation of a slab in our DFT code, 9 runs (180 to 181 atoms): 672 to 1,769 s each on 16 vCPUs (AMD EPYC).", "rev-vdW-DF2 single point on a slab in our DFT code, with a search for lower electronic states, 3 runs (180 to 181 atoms): 132 to 566 s each on 16 vCPUs (AMD EPYC).", "a search for a fragment's poses with the learned potential PET-MAD (109 atoms): 68 s on 16 vCPUs (AMD EPYC).", "a search for a fragment's poses among spectators with the learned potential PET-MAD (181 atoms): 2,564 s on 16 vCPUs (AMD EPYC).", "r²SCAN+rVV10 single point on a slab in our DFT code, with a search for lower electronic states, 2 runs (180 to 181 atoms): 365 to 404 s each on 16 vCPUs (AMD EPYC).", "optB88-vdW single point on a slab in our DFT code, with a search for lower electronic states, 2 runs (180 to 181 atoms): 139 to 146 s each on 16 vCPUs (AMD EPYC).", "RPBE single point on a slab in our DFT code, with a search for lower electronic states, 2 runs (180 to 181 atoms): 93 to 117 s each on 16 vCPUs (AMD EPYC).", "rev-vdW-DF2 force constants of an adsorbate by finite differences in our DFT code (181 atoms): 449 s on 16 vCPUs (AMD EPYC)."]}